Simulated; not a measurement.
{"formula": "Cu2Au3Al", "space_group": "Cmmm", "property": "relaxed structure and formation energy", "method": {"name": "r²SCAN", "program": "our DFT code", "known_error": "On alloys and other crystals with few anions or none in our tests, it missed measured formation enthalpies by 0.05 eV per atom and volumes by 1.5% on average. Its competing phases and elements may have used any of our builds. Put on one zero, their energies agreed within 0.13 meV per atom in nine of ten, but about one magnetic run in fifty ended in another state."}, "notes": ["The values with spin–orbit coupling rest on a further run, with no atom moved. All the others leave it out. In our tests on six compounds, our DFT code and VASP differed by 0.01 eV per atom on average in the coupling's effect on the formation energy.", "The hull is built from a list of measured and predicted phases of these elements, in the same method. Most of those were relaxed by a learned potential and then loosely by DFT, which in a few left the potential's cell as it was.", "In our tests the cohesive energies of 22 transition metals missed by 0.4 eV per atom on average, and a compound carries its elements' errors in proportion.", "The states at the Fermi level are averaged over about 0.1 eV.", "A label such as Cu1 counts that element's sites, in the structure's order.", "The formation energy is relative to fcc Cu, fcc Au and fcc Al.", "Our list of phases has no other structure of this formula, so none was compared."], "values": {"formation_energy_eV_per_atom": -0.187, "energy_above_hull_meV_per_atom": 6, "cohesive_energy_eV_per_atom": 3.8, "band_gap_eV": 0.0, "states_at_fermi_level_per_eV_per_atom": 0.27, "unenhanced_sommerfeld_coefficient_mJ_per_K2_per_mol_of_atoms": 0.63, "density_g_per_cm3": 13.82, "volume_Å3_per_atom": 14.92, "magnetic_order": "none", "formation_energy_with_spin_orbit_eV_per_atom": -0.2, "band_gap_with_spin_orbit_eV": 0.0, "states_at_fermi_level_with_spin_orbit_per_eV_per_atom": 0.27, "dimensions_of_bonding": 3, "is_polar": false, "nearest_neighbours_Å": {"Au–Al": 2.64, "Cu–Au": 2.67}, "neighbours": {"Cu1": "8 Au (4 at 2.67 and 4 at 2.71 Å) and 6 Cu (2 at 3.07 and 4 at 3.11 Å)", "Cu2": "8 Au at 2.70 Å, 4 Al at 3.06 Å and 2 Cu at 3.07 Å", "Cu3": "8 Au (2 at 2.67, 2 at 2.68 and 4 at 2.69 Å), 2 Al at 3.08 Å and 4 Cu (2 at 3.11 and 2 at 3.12 Å)", "Au1": "2 Al at 2.64 Å, 6 Cu (4 at 2.67 and 2 at 2.70 Å) and 6 Au (1 at 3.03, 1 at 3.12 and 4 at 3.13 Å)", "Au2": "5 Cu at 2.68 to 2.71 Å, 3 Al (2 at 2.68 and 1 at 2.72 Å) and 6 Au at 3.05 to 3.13 Å", "Al": "8 Au (2 at 2.64, 4 at 2.68 and 2 at 2.72 Å) and 4 Cu (2 at 3.06 and 2 at 3.08 Å)"}, "shortest_distances_of_other_pairs_Å": {"Al–Al": 3.22}, "lowest_mixture_of_other_formulas": [{"formula": "Cu3Au4Al", "space_group": "I4/mmm", "share_of_atoms": 0.727, "formation_energy_eV_per_atom": -0.16, "structure_is_from": "Alexandria"}, {"formula": "CuAu4Al2", "space_group": "R-3m", "share_of_atoms": 0.212, "formation_energy_eV_per_atom": -0.293, "structure_is_from": "Alexandria"}, {"formula": "Cu2AuAl", "space_group": "Pmmn", "share_of_atoms": 0.061, "formation_energy_eV_per_atom": -0.245, "structure_is_by_analogy": true}], "energy_above_that_mixture_meV_per_atom": 6}, "structure": {"cell": {"a": 4.402, "b": 13.225, "c": 6.149}, "sites": [["Cu", "2a", 0, 0, 0], ["Cu", "2d", 0, 0, 0.5], ["Cu", "4i", 0, 0.3337, 0], ["Au", "4l", 0, 0.5, 0.2465], ["Au", "8n", 0, 0.1684, 0.2518], ["Al", "4j", 0, 0.3388, 0.5]], "relaxed_in": "r²SCAN", "before_relaxation": {"source": "a calculated one from the Alexandria database", "space_group": "Cmmm", "cell": {"a": 4.253, "b": 13.134, "c": 6.656}, "sites": [["Cu", "2a", 0, 0, 0], ["Cu", "2d", 0, 0, 0.5], ["Cu", "4i", 0, 0.3305, 0], ["Au", "4l", 0, 0.5, 0.2413], ["Au", "8n", 0, 0.1687, 0.2563], ["Al", "4j", 0, 0.3432, 0.5]]}}, "notes_on_the_results": {"notes": ["DFT reaches this structure both by itself and after a learned potential has taken the relaxation's first steps. No distortion of lower symmetry was looked for, except any that an order of spins or orbitals brings, so the crystal may be unstable against one.", "No lower state came from starting with parallel spins."]}, "run_times": {"relaxation_and_ground_state": ["The learned potential PET-MAD, first guess at the structure, which DFT may not use (12 atoms): 13 s on 4 vCPUs (AMD EPYC).", "Our DFT code, r²SCAN single point, 6 runs (12 atoms): from 14 s (200 k-points, light settings) to 31 s (480 k-points) on 4 vCPUs (AMD EPYC), summing to 2.0 min.", "Our DFT code, r²SCAN relaxation, 4 runs (12 atoms): from 10 s (192 k-points, 4 steps) to 21 s (480 k-points, 9 steps) on 16 vCPUs (AMD EPYC), summing to 61 s.", "Our DFT code, r²SCAN relaxation (12 atoms, 80 k-points, 5 steps): 19 s on 4 vCPUs (AMD EPYC).", "Our DFT code, r²SCAN single point with band energies (12 atoms, 270 k-points, bands at 204 k-points): 18 s on 16 vCPUs (AMD EPYC).", "Our DFT code, r²SCAN single point with density of states (12 atoms, 135 k-points, 1,080-point k-mesh for the density of states): 14 s on 16 vCPUs (AMD EPYC).", "Our DFT code, r²SCAN+SOC single point with density of states (12 atoms, 135 k-points, 1,080-point k-mesh for the density of states): 45 s on 16 vCPUs (AMD EPYC).", "Together these used 47 vCPU-minutes."]}}